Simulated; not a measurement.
{"material": "TiNi₂Ga on InGaP₂(110)", "family": "metallic compounds on III–V and II–VI semiconductors", "design": {"semiconductor": "InGaP2", "face": "(110)", "contact": "TiNi2Ga"}, "name": "TiNi₂Ga on InGaP₂(110)", "semiconductor": "InGaP2", "semiconductor_face": "(110)", "contact": "TiNi2Ga", "contact_structure": "relaxed from COD 1522461", "contact_space_group": "Fm-3m", "spin": "none, so any magnetic order is left out", "terminating_element": null, "segregated_element": null, "method": "Periodic cells of alternating semiconductor and contact, each with two interfaces and its own orientation of the contact, which takes the strain. The learned potential PET-MAD chose each cell's endings and arrangement. Our DFT code then relaxed all but the semiconductor's middle in r²SCAN (PAW, 480 eV). A barrier joins r²SCAN's Fermi level to the bulk's HSE06 band edges through the electrostatic potential in that middle, with spin–orbit coupling in the valence edge. It and the interface energy are means of the cell's two interfaces. The interface energy is against the bulk semiconductor and the strained contact, whose strain energy is the learned potential's, at the chemical potentials given, which are in the middle of any range that is left free, and against the pure element for any added atoms. That with no reservoir has each cell at the potentials that favour it least, of those that the two crystals allow with the difference between the two mixed elements held as given. A relaxation has settled once its forces are under 0.12 eV/Å and the next step promises under 0.03 eV, or once they are under 0.35 eV/Å and two steps have gained under 0.03 eV.", "check_against_measurements": {"summary": "This method failed its comparison with measurements on such contacts. Against 47 published barriers of cleanly laid contacts on III–V crystals, nearly all pure metals and two on an antimony-covered face, it was 0.30 eV off (root mean square), and 0.19 eV too low on average. The difference between two contacts on one crystal was 0.22 eV off, which is worse than the 0.17 eV of predicting none, though the difference between two semiconductors under one metal did beat that. These compounds, the ordered alloys and interface energies are unchecked. So these values are this method's, and aren't known to be a real contact's.", "properties": {}}, "notes": ["every interface is clean and at 0 K; the search lets the outer 3 to 4 Å of each crystal mix, which for a reactive metal can take up most or all of the contact, as that may be only 11 Å thick", "the search is short and can miss the lowest arrangement, and the barriers have no image lowering or band bending", "the k-mesh is shifted to leave out the zone's centre, so states at a band's very edge aren't sampled; a negative barrier means that the Fermi level lies in the band, and its size is rough", "VASP supplied the band edges' small steps from the k-mesh to the true extrema, and the spin–orbit shift", "the two mixed elements' chemical potentials differ as the energies of formation of InP and GaP do, or as nearly as the contact allows", "InGaP₂ is an ordered crystal, which stands for the alloy with equal parts"], "electron_barrier_eV": 0.51, "hole_barrier_eV": 1.22, "hse06_band_gap_eV": 1.73, "interface_energy_J_per_m2": 0.8, "interface_energy_with_no_reservoir_J_per_m2": 1.09, "values_are": "means over the cells", "cells_without_a_result": 0, "barrier_standard_error_eV": 0.11, "barrier_standard_error_is": "from these cells' scatter", "chemical_potentials_against_the_elements_eV": {"In": -0.35, "Ga": -0.64, "P": -0.35, "Ti": -0.8, "Ni": -0.4}, "cells": [{"contact_face": "(110)", "contact_strains_percent": [-2.0, -3.0], "area_angstrom2": 45.7, "formula": "Ga29In14Ni29P30Ti15", "electron_barrier_eV": 0.29, "hole_barrier_eV": 1.44, "interface_energy_J_per_m2": 0.48, "k_mesh": [4, 4, 1], "largest_force_eV_per_angstrom": 0.027, "relaxation_settled": true, "thickest_mixed_layer_angstrom": 0.4, "contact_atoms": 58, "contact_atoms_over_3.6_angstrom_from_the_semiconductors": 40, "structure_from_the_learned_potential": {"lattice_angstrom": [[4.002, 5.714, 0.0], [-4.002, 5.714, 0.0], [-3.844, 0.107, 44.639]], "species": ["Ni", "Ni", "Ga", "Ga", "Ti", "Ti", "Ni", "Ni", "Ga", "Ga", "Ni", "Ni", "Ti", "Ti", "Ni", "Ni", "P", "P", "Ga", "Ga", "In", "In", "P", "P", "P", "P", "Ga", "Ga", "In", "In", "P", "P", "Ga", "P", "Ga", "P", "P", "In", "P", "In", "Ga", "P", "Ga", "P", "P", "In", "P", "In", "Ga", "P", "Ga", "P", "P", "In", "P", "In", "Ga", "P", "Ga", "P", "P", "P", "In", "In", "P", "Ga", "Ga", "P", "In", "In", "P", "P", "Ni", "Ti", "Ga", "P", "P", "Ni", "Ti", "Ti", "Ga", "Ni", "Ni", "Ga", "Ni", "Ni", "Ni", "Ni", "Ga", "Ga", "Ti", "Ni", "Ti", "Ni", "Ni", "Ti", "Ti", "Ga", "Ga", "Ni", "Ni", "Ni", "Ni", "Ti", "Ti", "Ga", "Ga", "Ni", "Ni", "Ni", "Ni", "Ti", "Ti", "Ga", "Ga", "Ni", "Ni"], "cartesian_positions_angstrom": [[0.015, 5.949, -18.282], [0.013, 0.23, -18.282], [-1.99, 7.314, -18.172], [2.014, 7.319, -18.173], [-1.988, 4.535, -18.09], [2.013, 4.535, -18.088], [0.014, 2.976, -18.202], [0.011, 8.688, -18.204], [0.013, 4.368, -16.221], [0.014, 10.079, -16.221], [-1.988, 8.691, -16.171], [2.016, 8.692, -16.171], [0.009, 1.409, -16.048], [0.009, 7.124, -16.049], [2.015, 5.362, -15.275], [-1.987, 5.362, -15.273], [2.007, 7.381, -14.409], [-1.995, 7.38, -14.409], [0.013, 11.171, -13.903], [0.014, 5.459, -13.903], [2.013, 8.501, -12.102], [-1.989, 8.501, -12.102], [0.013, 10.07, -11.884], [0.013, 4.357, -11.884], [2.01, 7.007, -10.046], [-1.992, 7.007, -10.046], [0.008, 5.716, -9.932], [0.008, 11.43, -9.932], [2.006, 8.558, -8.012], [-1.996, 8.558, -8.012], [0.005, 10.103, -7.986], [0.005, 4.39, -7.986], [4.002, 5.714, -6.003], [-2.001, 7.021, -6.003], [0.0, 5.714, -6.003], [2.001, 7.021, -6.003], [0.0, 10.119, -4.002], [2.001, 2.857, -4.002], [0.0, 4.406, -4.002], [2.001, 8.57, -4.002], [4.002, 5.714, -2.001], [-2.001, 7.021, -2.001], [0.0, 5.714, -2.001], [2.001, 7.021, -2.001], [0.0, 10.119, 0.0], [2.001, 2.857, 0.0], [0.0, 4.406, 0.0], [2.001, 8.57, 0.0], [4.002, 5.714, 2.001], [-2.001, 7.021, 2.001], [0.0, 5.714, 2.001], [2.001, 7.021, 2.001], [0.0, 10.119, 4.002], [2.001, 2.857, 4.002], [0.0, 4.406, 4.002], [2.001, 8.57, 4.002], [4.002, 5.714, 6.003], [-2.001, 7.021, 6.003], [0.0, 5.714, 6.003], [2.001, 7.021, 6.003], [-0.004, 10.118, 8.024], [-0.002, 4.415, 8.026], [2.004, 8.592, 7.96], [-2.009, 8.578, 7.982], [1.99, 6.967, 9.938], [0.013, 11.418, 10.011], [-0.042, 5.68, 10.04], [-2.009, 7.018, 9.997], [2.031, 8.468, 11.887], [-2.05, 8.53, 12.011], [0.054, 10.239, 12.103], [0.007, 4.579, 12.151], [0.389, 6.017, 13.852], [-2.006, 4.745, 13.916], [2.621, 4.977, 13.994], [-1.693, 7.22, 14.191], [2.093, 7.539, 14.268], [-1.89, 8.919, 15.768], [0.146, 1.675, 15.74], [0.134, 7.525, 15.933], [0.125, 4.589, 15.88], [-1.848, 3.264, 16.004], [2.086, 5.95, 16.088], [0.14, 10.287, 16.102], [-1.866, 5.944, 16.164], [0.158, 3.055, 17.779], [0.158, 6.078, 17.931], [0.142, 0.363, 18.017], [2.152, 7.458, 18.081], [-1.836, 7.467, 18.094], [2.119, 4.551, 18.079], [0.17, 8.852, 18.135], [-1.81, 4.586, 18.151], [-1.849, 6.031, 20.27], [2.179, 6.021, 20.192], [0.163, 7.42, 20.166], [0.162, 1.781, 20.098], [0.163, 10.337, 20.15], [0.168, 4.584, 20.093], [-1.795, 8.888, 20.231], [-1.877, 3.172, 20.255], [0.163, 8.886, 22.216], [0.156, 3.168, 22.179], [-1.842, 4.595, 22.299], [2.163, 4.602, 22.28], [-1.835, 7.466, 22.317], [2.158, 7.447, 22.304], [-3.836, 6.062, 22.193], [0.155, 6.002, 22.223], [-1.835, 5.994, 24.42], [2.159, 5.99, 24.41], [0.165, 7.454, 24.322], [0.162, 1.746, 24.316], [0.164, 10.304, 24.345], [0.164, 4.57, 24.348], [-1.828, 8.923, 24.451], [-1.847, 3.203, 24.458]]}, "structure_relaxed_in_r2scan": {"lattice_angstrom": [[4.002, 5.714, 0.0], [-4.002, 5.714, 0.0], [-3.859, 0.106, 44.656]], "species": ["Ni", "Ni", "Ga", "Ga", "Ti", "Ti", "Ni", "Ni", "Ga", "Ga", "Ni", "Ni", "Ti", "Ti", "Ni", "Ni", "P", "P", "Ga", "Ga", "In", "In", "P", "P", "P", "P", "Ga", "Ga", "In", "In", "P", "P", "Ga", "P", "Ga", "P", "P", "In", "P", "In", "Ga", "P", "Ga", "P", "P", "In", "P", "In", "Ga", "P", "Ga", "P", "P", "In", "P", "In", "Ga", "P", "Ga", "P", "P", "P", "In", "In", "P", "Ga", "Ga", "P", "In", "In", "P", "P", "Ni", "Ti", "Ga", "P", "P", "Ni", "Ti", "Ti", "Ga", "Ni", "Ni", "Ga", "Ni", "Ni", "Ni", "Ni", "Ga", "Ga", "Ti", "Ni", "Ti", "Ni", "Ni", "Ti", "Ti", "Ga", "Ga", "Ni", "Ni", "Ni", "Ni", "Ti", "Ti", "Ga", "Ga", "Ni", "Ni", "Ni", "Ni", "Ti", "Ti", "Ga", "Ga", "Ni", "Ni"], "cartesian_positions_angstrom": [[0.011, 5.94, -18.291], [0.003, 0.22, -18.294], [-1.996, 7.312, -18.223], [2.009, 7.319, -18.218], [-1.994, 4.51, -18.146], [2.008, 4.503, -18.146], [0.007, 2.904, -18.107], [0.008, 8.608, -18.095], [0.009, 4.395, -16.246], [0.008, 10.107, -16.247], [-1.993, 8.723, -16.198], [2.012, 8.727, -16.198], [0.009, 1.413, -16.038], [0.007, 7.127, -16.032], [2.009, 5.408, -15.279], [-1.993, 5.41, -15.277], [2.012, 7.429, -14.417], [-1.995, 7.43, -14.415], [0.006, 11.212, -13.916], [0.009, 5.496, -13.915], [2.006, 8.507, -12.111], [-1.996, 8.507, -12.109], [0.005, 10.076, -11.897], [0.005, 4.363, -11.895], [2.004, 7.009, -10.043], [-1.998, 7.009, -10.042], [0.003, 5.708, -9.947], [0.003, 11.422, -9.948], [2.003, 8.553, -8.029], [-1.999, 8.553, -8.029], [0.002, 10.11, -7.98], [0.002, 4.396, -7.98], [4.002, 5.714, -6.003], [-2.001, 7.021, -6.003], [0.0, 5.714, -6.003], [2.001, 7.021, -6.003], [0.0, 10.119, -4.002], [2.001, 2.857, -4.002], [0.0, 4.406, -4.002], [2.001, 8.57, -4.002], [4.002, 5.714, -2.001], [-2.001, 7.021, -2.001], [0.0, 5.714, -2.001], [2.001, 7.021, -2.001], [0.0, 10.119, 0.0], [2.001, 2.857, 0.0], [0.0, 4.406, 0.0], [2.001, 8.57, 0.0], [4.002, 5.714, 2.001], [-2.001, 7.021, 2.001], [0.0, 5.714, 2.001], [2.001, 7.021, 2.001], [0.0, 10.119, 4.002], [2.001, 2.857, 4.002], [0.0, 4.406, 4.002], [2.001, 8.57, 4.002], [4.002, 5.714, 6.003], [-2.001, 7.021, 6.003], [0.0, 5.714, 6.003], [2.001, 7.021, 6.003], [0.006, 10.125, 8.01], [0.012, 4.419, 8.009], [2.014, 8.589, 7.979], [-1.996, 8.569, 8.004], [2.01, 6.977, 9.942], [0.027, 11.419, 10.021], [-0.017, 5.671, 10.052], [-1.991, 7.019, 10.003], [2.06, 8.489, 11.882], [-2.023, 8.533, 12.027], [0.05, 10.212, 12.084], [0.067, 4.594, 12.163], [0.376, 6.052, 13.831], [-1.955, 4.709, 13.916], [2.633, 5.049, 13.955], [-1.689, 7.2, 14.21], [2.063, 7.572, 14.278], [-1.887, 8.981, 15.634], [0.156, 1.705, 15.703], [0.108, 7.532, 15.971], [0.119, 4.609, 15.917], [-1.841, 3.256, 16.002], [2.081, 5.968, 16.06], [0.129, 10.285, 16.096], [-1.898, 5.92, 16.178], [0.13, 3.038, 17.783], [0.126, 6.066, 18.014], [0.119, 0.366, 18.011], [2.126, 7.454, 18.063], [-1.867, 7.47, 18.073], [2.098, 4.544, 18.042], [0.142, 8.872, 18.18], [-1.842, 4.574, 18.146], [-1.845, 6.038, 20.216], [2.152, 6.016, 20.109], [0.15, 7.434, 20.194], [0.15, 1.774, 20.109], [0.152, 10.347, 20.175], [0.152, 4.574, 20.117], [-1.812, 8.887, 20.184], [-1.879, 3.155, 20.231], [0.155, 8.881, 22.274], [0.14, 3.168, 22.223], [-1.86, 4.595, 22.272], [2.156, 4.599, 22.249], [-1.848, 7.46, 22.285], [2.145, 7.43, 22.27], [-3.843, 6.069, 22.226], [0.141, 6.0, 22.254], [-1.854, 5.993, 24.393], [2.14, 5.99, 24.373], [0.144, 7.446, 24.345], [0.146, 1.744, 24.342], [0.145, 10.296, 24.371], [0.142, 4.557, 24.374], [-1.847, 8.91, 24.36], [-1.871, 3.181, 24.359]]}}, {"contact_face": "(100)", "contact_strains_percent": [2.9, -2.0], "area_angstrom2": 68.6, "formula": "Ga34In18Ni40P39Ti17", "electron_barrier_eV": 0.56, "hole_barrier_eV": 1.18, "interface_energy_J_per_m2": 1.03, "rough_electron_barriers_at_the_semiconductors_upper_and_lower_faces_from_the_field_in_its_middle_eV": [0.3, 0.81], "depth_of_the_deepest_atom_whose_bonding_differs_from_the_bulks_angstrom": 3.6, "k_mesh": [6, 2, 1], "largest_force_eV_per_angstrom": 0.076, "relaxation_settled": true, "thickest_mixed_layer_angstrom": 0.4, "contact_atoms": 73, "contact_atoms_over_3.6_angstrom_from_the_semiconductors": 44, "structure_from_the_learned_potential": {"lattice_angstrom": [[0.0, 5.714, 0.0], [-12.006, 0.0, 0.0], [2.9, -2.356, 37.652]], "species": ["Ni", "Ni", "Ni", "Ni", "Ni", "Ni", "Ni", "Ni", "Ti", "Ga", "Ti", "Ti", "Ga", "Ga", "Ga", "Ti", "Ni", "Ni", "Ni", "Ni", "Ni", "Ni", "Ni", "Ni", "P", "P", "P", "P", "P", "P", "Ga", "Ga", "Ga", "In", "In", "In", "P", "P", "P", "Ga", "P", "Ga", "P", "Ga", "P", "P", "In", "P", "In", "P", "In", "Ga", "P", "Ga", "P", "Ga", "P", "P", "In", "P", "In", "P", "In", "Ga", "P", "Ga", "P", "Ga", "P", "P", "In", "P", "In", "P", "In", "Ga", "P", "Ga", "P", "Ga", "P", "P", "P", "In", "P", "In", "In", "P", "Ga", "Ga", "P", "P", "Ga", "P", "P", "Ti", "In", "In", "In", "P", "Ni", "Ni", "Ni", "Ni", "Ni", "Ni", "Ni", "Ni", "Ga", "Ga", "Ti", "Ga", "Ti", "Ti", "Ga", "Ti", "Ni", "Ni", "Ni", "Ni", "Ni", "Ni", "Ni", "Ni", "Ga", "Ga", "Ga", "Ga", "Ti", "Ti", "Ti", "Ti", "Ni", "Ni", "Ni", "Ni", "Ni", "Ni", "Ni", "Ni", "Ga", "Ga", "Ga", "Ga", "Ti", "Ti", "Ti", "Ti"], "cartesian_positions_angstrom": [[-0.407, 5.708, -15.41], [-0.428, 3.025, -15.337], [-9.316, 5.931, -15.294], [-3.49, 5.825, -15.155], [-3.391, 2.822, -15.131], [-9.29, 2.909, -15.246], [-6.486, 5.936, -15.061], [-6.556, 2.851, -15.068], [-4.939, 4.301, -13.831], [-7.979, 4.48, -13.868], [-10.942, 4.467, -13.867], [-1.768, 1.381, -13.857], [-10.89, 1.57, -13.893], [-1.942, 4.351, -13.818], [-4.924, 1.432, -13.616], [-7.974, 1.586, -13.46], [-0.53, 2.915, -12.532], [-3.225, 2.769, -12.437], [-3.192, 5.854, -12.208], [-6.588, 5.551, -12.066], [-9.346, 5.442, -11.995], [-6.08, 2.701, -11.866], [-9.916, 2.762, -11.817], [-11.685, 0.82, -11.749], [-7.986, 3.696, -11.502], [-4.568, 4.246, -11.469], [-11.389, 4.369, -11.462], [-1.786, 1.527, -11.136], [-6.061, 1.358, -10.129], [-9.923, 1.348, -10.132], [-7.97, 5.707, -9.821], [-4.107, 5.788, -9.803], [-11.84, 5.713, -9.576], [-2.052, 2.581, -8.35], [-5.986, 2.859, -8.039], [-10.0, 2.845, -8.04], [-3.916, 4.366, -7.952], [-8.002, 4.375, -7.92], [-0.114, 4.269, -7.852], [-8.004, 0.0, -6.003], [-10.005, 1.308, -6.003], [-4.002, 0.0, -6.003], [-6.003, 1.308, -6.003], [0.0, 0.0, -6.003], [-2.001, 1.308, -6.003], [-8.004, 4.406, -4.002], [-10.005, 2.857, -4.002], [-4.002, 4.406, -4.002], [-6.003, 2.857, -4.002], [0.0, 4.406, -4.002], [-2.001, 2.857, -4.002], [-8.004, 0.0, -2.001], [-10.005, 1.308, -2.001], [-4.002, 0.0, -2.001], [-6.003, 1.308, -2.001], [0.0, 0.0, -2.001], [-2.001, 1.308, -2.001], [-8.004, 4.406, 0.0], [-10.005, 2.857, 0.0], [-4.002, 4.406, 0.0], [-6.003, 2.857, 0.0], [0.0, 4.406, 0.0], [-2.001, 2.857, 0.0], [-8.004, 0.0, 2.001], [-10.005, 1.308, 2.001], [-4.002, 0.0, 2.001], [-6.003, 1.308, 2.001], [0.0, 0.0, 2.001], [-2.001, 1.308, 2.001], [-8.004, 4.406, 4.002], [-10.005, 2.857, 4.002], [-4.002, 4.406, 4.002], [-6.003, 2.857, 4.002], [0.0, 4.406, 4.002], [-2.001, 2.857, 4.002], [-8.004, 0.0, 6.003], [-10.005, 1.308, 6.003], [-4.002, 0.0, 6.003], [-6.003, 1.308, 6.003], [0.0, 0.0, 6.003], [-2.001, 1.308, 6.003], [-11.962, 4.4, 7.982], [-4.054, 4.404, 7.988], [-2.007, 2.973, 7.886], [-8.009, 4.364, 8.074], [-6.009, 2.805, 8.039], [-10.007, 2.804, 8.038], [-2.009, 1.402, 9.807], [-0.108, 5.685, 9.941], [-3.911, 5.688, 9.951], [-6.039, 1.231, 10.054], [-9.98, 1.219, 10.042], [-8.006, 5.487, 10.16], [-0.874, 4.894, 12.095], [-3.138, 4.895, 12.104], [-8.012, 1.882, 12.133], [-2.004, 2.126, 12.198], [-10.876, 2.051, 12.274], [-5.147, 2.043, 12.3], [-8.008, 4.865, 12.54], [-3.625, 3.483, 13.737], [-0.37, 3.488, 13.725], [-9.311, 3.43, 13.739], [-0.435, 0.58, 13.756], [-3.552, 0.587, 13.768], [-6.725, 3.425, 13.765], [-9.317, 0.596, 13.82], [-6.725, 0.599, 13.843], [-10.892, 4.877, 15.119], [-5.123, 4.88, 15.106], [-1.993, 4.874, 15.053], [-1.979, 2.035, 15.116], [-10.919, 2.017, 15.201], [-5.104, 2.016, 15.199], [-8.036, 2.033, 15.338], [-8.033, 4.857, 15.335], [-0.474, 0.545, 16.476], [-3.499, 0.563, 16.458], [-0.454, 3.497, 16.47], [-3.522, 3.485, 16.45], [-9.561, 0.574, 16.752], [-6.506, 0.583, 16.715], [-6.489, 3.454, 16.727], [-9.578, 3.458, 16.773], [-11.137, 2.015, 18.096], [-8.016, 4.878, 18.166], [-4.909, 2.02, 18.037], [-2.008, 4.873, 17.949], [-2.0, 2.024, 17.98], [-11.101, 4.872, 18.127], [-8.02, 2.023, 18.147], [-4.925, 4.88, 18.038], [-9.56, 3.402, 19.564], [-6.4, 0.606, 19.478], [-3.406, 3.431, 19.473], [-0.684, 0.577, 19.542], [-0.7, 3.451, 19.557], [-9.575, 0.635, 19.559], [-6.402, 3.452, 19.489], [-3.413, 0.612, 19.469], [-11.089, 4.865, 20.951], [-7.881, 2.01, 20.943], [-4.931, 4.884, 20.906], [-2.087, 2.0, 21.077], [-2.078, 4.881, 21.064], [-11.141, 2.013, 20.955], [-7.999, 4.89, 20.952], [-4.935, 2.029, 20.988]]}, "structure_relaxed_in_r2scan": {"lattice_angstrom": [[0.0, 5.714, 0.0], [-12.006, 0.0, 0.0], [2.882, -2.344, 37.68]], "species": ["Ni", "Ni", "Ni", "Ni", "Ni", "Ni", "Ni", "Ni", "Ti", "Ga", "Ti", "Ti", "Ga", "Ga", "Ga", "Ti", "Ni", "Ni", "Ni", "Ni", "Ni", "Ni", "Ni", "Ni", "P", "P", "P", "P", "P", "P", "Ga", "Ga", "Ga", "In", "In", "In", "P", "P", "P", "Ga", "P", "Ga", "P", "Ga", "P", "P", "In", "P", "In", "P", "In", "Ga", "P", "Ga", "P", "Ga", "P", "P", "In", "P", "In", "P", "In", "Ga", "P", "Ga", "P", "Ga", "P", "P", "In", "P", "In", "P", "In", "Ga", "P", "Ga", "P", "Ga", "P", "P", "P", "In", "P", "In", "In", "P", "Ga", "Ga", "P", "P", "Ga", "P", "P", "Ti", "In", "In", "In", "P", "Ni", "Ni", "Ni", "Ni", "Ni", "Ni", "Ni", "Ni", "Ga", "Ga", "Ti", "Ga", "Ti", "Ti", "Ga", "Ti", "Ni", "Ni", "Ni", "Ni", "Ni", "Ni", "Ni", "Ni", "Ga", "Ga", "Ga", "Ga", "Ti", "Ti", "Ti", "Ti", "Ni", "Ni", "Ni", "Ni", "Ni", "Ni", "Ni", "Ni", "Ga", "Ga", "Ga", "Ga", "Ti", "Ti", "Ti", "Ti"], "cartesian_positions_angstrom": [[-0.383, 5.716, -15.404], [-0.408, 3.016, -15.308], [-9.28, 5.94, -15.28], [-3.472, 5.811, -15.113], [-3.385, 2.819, -15.141], [-9.26, 2.884, -15.265], [-6.526, 5.947, -15.033], [-6.538, 2.83, -15.031], [-4.933, 4.319, -13.827], [-7.97, 4.441, -13.848], [-10.91, 4.472, -13.866], [-1.752, 1.36, -13.847], [-10.863, 1.576, -13.89], [-1.926, 4.342, -13.811], [-4.932, 1.441, -13.588], [-7.977, 1.573, -13.428], [-0.511, 2.91, -12.563], [-3.22, 2.791, -12.437], [-3.161, 5.835, -12.185], [-6.627, 5.538, -12.023], [-9.314, 5.466, -11.977], [-6.125, 2.713, -11.85], [-9.929, 2.739, -11.796], [-11.665, 0.813, -11.757], [-8.022, 3.708, -11.469], [-4.605, 4.264, -11.486], [-11.376, 4.375, -11.497], [-1.756, 1.547, -11.158], [-6.068, 1.362, -10.13], [-9.948, 1.345, -10.103], [-7.99, 5.711, -9.826], [-4.077, 5.823, -9.841], [-11.854, 5.692, -9.599], [-2.079, 2.571, -8.396], [-5.993, 2.868, -8.043], [-10.009, 2.85, -8.033], [-3.931, 4.386, -7.976], [-8.008, 4.381, -7.918], [-0.123, 4.27, -7.858], [-8.004, 0.0, -6.003], [-10.005, 1.308, -6.003], [-4.002, 0.0, -6.003], [-6.003, 1.308, -6.003], [0.0, 0.0, -6.003], [-2.001, 1.308, -6.003], [-8.004, 4.406, -4.002], [-10.005, 2.857, -4.002], [-4.002, 4.406, -4.002], [-6.003, 2.857, -4.002], [0.0, 4.406, -4.002], [-2.001, 2.857, -4.002], [-8.004, 0.0, -2.001], [-10.005, 1.308, -2.001], [-4.002, 0.0, -2.001], [-6.003, 1.308, -2.001], [0.0, 0.0, -2.001], [-2.001, 1.308, -2.001], [-8.004, 4.406, 0.0], [-10.005, 2.857, 0.0], [-4.002, 4.406, 0.0], [-6.003, 2.857, 0.0], [0.0, 4.406, 0.0], [-2.001, 2.857, 0.0], [-8.004, 0.0, 2.001], [-10.005, 1.308, 2.001], [-4.002, 0.0, 2.001], [-6.003, 1.308, 2.001], [0.0, 0.0, 2.001], [-2.001, 1.308, 2.001], [-8.004, 4.406, 4.002], [-10.005, 2.857, 4.002], [-4.002, 4.406, 4.002], [-6.003, 2.857, 4.002], [0.0, 4.406, 4.002], [-2.001, 2.857, 4.002], [-8.004, 0.0, 6.003], [-10.005, 1.308, 6.003], [-4.002, 0.0, 6.003], [-6.003, 1.308, 6.003], [0.0, 0.0, 6.003], [-2.001, 1.308, 6.003], [-11.959, 4.387, 7.96], [-4.053, 4.393, 7.965], [-2.006, 2.964, 7.897], [-8.002, 4.364, 8.049], [-6.011, 2.795, 8.054], [-9.995, 2.795, 8.053], [-2.005, 1.38, 9.8], [-0.093, 5.682, 9.922], [-3.916, 5.682, 9.935], [-6.02, 1.235, 10.072], [-9.985, 1.219, 10.057], [-7.996, 5.473, 10.144], [-0.872, 4.901, 12.073], [-3.126, 4.904, 12.091], [-8.016, 1.853, 12.119], [-2.007, 2.119, 12.202], [-10.902, 2.076, 12.274], [-5.122, 2.066, 12.31], [-8.0, 4.869, 12.525], [-3.574, 3.512, 13.739], [-0.416, 3.516, 13.718], [-9.295, 3.444, 13.691], [-0.47, 0.556, 13.761], [-3.513, 0.56, 13.782], [-6.746, 3.421, 13.741], [-9.316, 0.604, 13.795], [-6.734, 0.618, 13.837], [-10.895, 4.877, 15.102], [-5.121, 4.881, 15.099], [-1.988, 4.874, 15.152], [-1.973, 2.041, 15.116], [-10.913, 2.022, 15.162], [-5.104, 2.018, 15.17], [-8.052, 2.043, 15.348], [-8.042, 4.857, 15.358], [-0.434, 0.599, 16.47], [-3.529, 0.618, 16.475], [-0.414, 3.456, 16.478], [-3.553, 3.434, 16.462], [-9.579, 0.583, 16.747], [-6.5, 0.598, 16.708], [-6.474, 3.442, 16.719], [-9.61, 3.461, 16.775], [-11.13, 2.014, 18.136], [-8.033, 4.883, 18.167], [-4.92, 2.019, 18.07], [-1.991, 4.881, 17.963], [-1.989, 2.026, 17.975], [-11.125, 4.881, 18.136], [-8.023, 2.031, 18.168], [-4.909, 4.886, 18.042], [-9.586, 3.433, 19.59], [-6.42, 0.598, 19.518], [-3.413, 3.452, 19.494], [-0.667, 0.578, 19.615], [-0.677, 3.447, 19.583], [-9.593, 0.622, 19.598], [-6.394, 3.475, 19.509], [-3.405, 0.598, 19.49], [-11.094, 4.87, 20.997], [-7.891, 2.023, 20.969], [-4.919, 4.895, 20.926], [-2.095, 2.006, 21.105], [-2.087, 4.869, 21.109], [-11.149, 2.025, 21.009], [-7.98, 4.892, 20.96], [-4.925, 2.031, 21.01]]}}, {"contact_face": "(110)", "contact_strains_percent": [-2.0, -3.0], "area_angstrom2": 68.6, "formula": "Ga39In20Ni43P39Ti21", "electron_barrier_eV": 0.68, "hole_barrier_eV": 1.05, "interface_energy_J_per_m2": 0.89, "k_mesh": [4, 4, 1], "largest_force_eV_per_angstrom": 0.074, "relaxation_settled": true, "thickest_mixed_layer_angstrom": 0.0, "contact_atoms": 85, "contact_atoms_over_3.6_angstrom_from_the_semiconductors": 60, "structure_from_the_learned_potential": {"lattice_angstrom": [[4.002, 5.714, 0.0], [-8.004, 5.714, 0.0], [4.094, 0.329, 40.673]], "species": ["Ti", "Ti", "Ti", "Ni", "Ga", "Ga", "Ga", "Ni", "Ni", "Ni", "Ni", "Ni", "Ga", "Ni", "Ni", "Ga", "Ga", "Ni", "Ni", "Ni", "Ti", "Ti", "Ti", "Ni", "P", "P", "P", "In", "In", "P", "P", "P", "Ga", "Ga", "Ga", "In", "In", "In", "P", "P", "P", "Ga", "P", "Ga", "P", "Ga", "P", "P", "In", "P", "In", "P", "In", "Ga", "P", "Ga", "P", "Ga", "P", "P", "In", "P", "In", "P", "In", "Ga", "P", "Ga", "P", "Ga", "P", "P", "In", "P", "In", "P", "In", "Ga", "P", "Ga", "P", "Ga", "P", "P", "P", "In", "P", "In", "In", "Ga", "P", "P", "Ga", "P", "Ga", "P", "In", "In", "In", "P", "Ni", "P", "Ni", "Ni", "Ti", "Ni", "Ti", "Ga", "Ti", "Ga", "Ni", "Ga", "Ni", "Ni", "Ni", "Ti", "Ni", "Ni", "Ni", "Ti", "Ga", "Ni", "Ga", "Ga", "Ti", "Ni", "Ti", "Ti", "Ti", "Ni", "Ni", "Ni", "Ga", "Ga", "Ga", "Ni", "Ni", "Ni", "Ti", "Ti", "Ti", "Ni", "Ni", "Ni", "Ga", "Ga", "Ga", "Ni", "Ni", "Ni", "Ti", "Ti", "Ti", "Ni", "Ni", "Ni", "Ga", "Ga", "Ga", "Ni", "Ni", "Ni"], "cartesian_positions_angstrom": [[-0.252, 7.634, -15.878], [1.025, 3.767, -15.82], [-5.533, 5.753, -15.806], [-3.486, 4.313, -15.884], [-4.287, 10.465, -15.8], [-2.931, 6.689, -15.784], [-1.597, 2.827, -15.758], [-4.884, 8.145, -15.754], [-2.322, 9.058, -15.809], [-1.004, 5.207, -15.754], [1.758, 6.173, -15.657], [0.341, 1.364, -15.619], [-4.901, 3.93, -13.96], [-2.872, 10.934, -13.809], [-1.481, 7.201, -13.811], [0.332, 5.64, -13.753], [-6.154, 7.481, -13.724], [2.288, 4.179, -13.764], [0.941, 7.987, -13.713], [-0.214, 3.242, -13.693], [3.051, 6.572, -13.559], [-3.589, 8.479, -13.575], [-2.364, 4.794, -13.555], [-4.834, 5.903, -12.2], [-2.798, 6.731, -12.09], [-4.18, 10.341, -12.081], [-1.711, 2.729, -11.994], [1.142, 3.652, -11.489], [-0.464, 8.835, -11.462], [-6.01, 7.035, -10.328], [2.08, 7.222, -10.08], [-1.939, 6.728, -10.038], [-3.989, 11.496, -10.005], [0.213, 5.6, -9.978], [-4.088, 5.51, -9.918], [-5.951, 8.464, -8.098], [-2.066, 8.511, -8.079], [-1.953, 2.94, -7.971], [-4.024, 10.134, -8.047], [0.101, 4.41, -7.926], [-4.061, 4.344, -7.907], [-4.002, 5.714, -6.003], [-2.001, 7.021, -6.003], [4.002, 5.714, -6.003], [-6.003, 7.021, -6.003], [0.0, 5.714, -6.003], [2.001, 7.021, -6.003], [-4.002, 4.406, -4.002], [-2.001, 8.57, -4.002], [-4.002, 10.119, -4.002], [2.001, 2.857, -4.002], [0.0, 4.406, -4.002], [-2.001, 2.857, -4.002], [-4.002, 5.714, -2.001], [-2.001, 7.021, -2.001], [4.002, 5.714, -2.001], [-6.003, 7.021, -2.001], [0.0, 5.714, -2.001], [2.001, 7.021, -2.001], [-4.002, 4.406, 0.0], [-2.001, 8.57, 0.0], [-4.002, 10.119, 0.0], [2.001, 2.857, 0.0], [0.0, 4.406, 0.0], [-2.001, 2.857, 0.0], [-4.002, 5.714, 2.001], [-2.001, 7.021, 2.001], [4.002, 5.714, 2.001], [-6.003, 7.021, 2.001], [0.0, 5.714, 2.001], [2.001, 7.021, 2.001], [-4.002, 4.406, 4.002], [-2.001, 8.57, 4.002], [-4.002, 10.119, 4.002], [2.001, 2.857, 4.002], [0.0, 4.406, 4.002], [-2.001, 2.857, 4.002], [-4.002, 5.714, 6.003], [-2.001, 7.021, 6.003], [4.002, 5.714, 6.003], [-6.003, 7.021, 6.003], [0.0, 5.714, 6.003], [2.001, 7.021, 6.003], [0.002, 4.336, 7.918], [-3.997, 10.118, 8.021], [-1.998, 8.608, 7.966], [-4.021, 4.455, 8.097], [-2.043, 2.888, 7.982], [-5.983, 8.55, 8.007], [0.02, 5.645, 9.833], [2.012, 6.939, 9.874], [-1.992, 6.957, 9.878], [-3.996, 11.378, 10.043], [-6.033, 7.05, 10.048], [-4.028, 5.739, 10.166], [0.036, 4.736, 12.024], [-1.43, 8.067, 12.0], [-6.109, 8.436, 12.145], [-2.272, 1.982, 12.205], [-4.127, 10.417, 12.273], [-2.089, 4.526, 12.461], [-4.229, 5.163, 12.57], [-2.176, 10.069, 13.355], [-0.316, 6.35, 13.689], [1.794, 5.057, 13.963], [-4.322, 9.141, 14.24], [-3.8, 3.233, 14.331], [-7.588, 6.151, 14.274], [-4.916, 6.696, 14.381], [-0.878, 3.976, 14.438], [-2.805, 5.541, 14.514], [-2.237, 7.871, 14.566], [-1.689, 1.695, 14.599], [1.232, 2.663, 14.592], [3.06, 5.505, 16.222], [-2.798, 9.924, 16.238], [0.609, 4.567, 16.286], [-2.269, 3.599, 16.436], [-3.448, 7.453, 16.606], [-1.42, 6.007, 16.411], [1.085, 6.973, 16.545], [-6.147, 6.555, 16.551], [-4.168, 5.098, 16.514], [-5.416, 8.858, 16.469], [-0.215, 2.181, 16.496], [-0.883, 8.438, 16.626], [-4.818, 6.976, 18.637], [1.84, 5.096, 18.471], [-3.534, 3.214, 18.62], [-2.755, 5.566, 18.508], [-4.118, 9.41, 18.434], [-1.526, 1.786, 18.67], [-7.544, 6.058, 18.538], [-0.805, 4.128, 18.48], [-2.189, 7.944, 18.674], [-0.198, 6.528, 18.632], [-5.593, 4.609, 18.467], [1.19, 2.7, 18.55], [-0.142, 2.256, 20.674], [-1.52, 6.034, 20.684], [-2.843, 9.886, 20.628], [-6.146, 6.555, 20.74], [0.519, 4.639, 20.563], [-0.878, 8.415, 20.787], [1.144, 7.013, 20.682], [-4.172, 5.085, 20.651], [-5.48, 8.934, 20.606], [-3.518, 7.479, 20.826], [3.15, 5.611, 20.624], [-2.138, 3.663, 20.63], [-3.497, 3.213, 22.77], [-4.854, 6.99, 22.846], [1.849, 5.124, 22.728], [-1.506, 1.795, 22.743], [-2.821, 5.586, 22.796], [-4.183, 9.382, 22.691], [-2.193, 7.948, 22.874], [-7.512, 6.052, 22.806], [-0.819, 4.17, 22.743], [1.202, 2.758, 22.747], [-0.175, 6.554, 22.75], [-5.535, 4.593, 22.737]]}, "structure_relaxed_in_r2scan": {"lattice_angstrom": [[4.002, 5.714, 0.0], [-8.004, 5.714, 0.0], [4.078, 0.325, 40.702]], "species": ["Ti", "Ti", "Ti", "Ni", "Ga", "Ga", "Ga", "Ni", "Ni", "Ni", "Ni", "Ni", "Ga", "Ni", "Ni", "Ga", "Ga", "Ni", "Ni", "Ni", "Ti", "Ti", "Ti", "Ni", "P", "P", "P", "In", "In", "P", "P", "P", "Ga", "Ga", "Ga", "In", "In", "In", "P", "P", "P", "Ga", "P", "Ga", "P", "Ga", "P", "P", "In", "P", "In", "P", "In", "Ga", "P", "Ga", "P", "Ga", "P", "P", "In", "P", "In", "P", "In", "Ga", "P", "Ga", "P", "Ga", "P", "P", "In", "P", "In", "P", "In", "Ga", "P", "Ga", "P", "Ga", "P", "P", "P", "In", "P", "In", "In", "Ga", "P", "P", "Ga", "P", "Ga", "P", "In", "In", "In", "P", "Ni", "P", "Ni", "Ni", "Ti", "Ni", "Ti", "Ga", "Ti", "Ga", "Ni", "Ga", "Ni", "Ni", "Ni", "Ti", "Ni", "Ni", "Ni", "Ti", "Ga", "Ni", "Ga", "Ga", "Ti", "Ni", "Ti", "Ti", "Ti", "Ni", "Ni", "Ni", "Ga", "Ga", "Ga", "Ni", "Ni", "Ni", "Ti", "Ti", "Ti", "Ni", "Ni", "Ni", "Ga", "Ga", "Ga", "Ni", "Ni", "Ni", "Ti", "Ti", "Ti", "Ni", "Ni", "Ni", "Ga", "Ga", "Ga", "Ni", "Ni", "Ni"], "cartesian_positions_angstrom": [[-0.238, 7.63, -15.877], [1.025, 3.771, -15.824], [-5.522, 5.774, -15.802], [-3.482, 4.32, -15.934], [-4.27, 10.47, -15.793], [-2.92, 6.702, -15.807], [-1.599, 2.831, -15.763], [-4.879, 8.16, -15.823], [-2.306, 9.07, -15.798], [-1.006, 5.21, -15.778], [1.78, 6.173, -15.695], [0.341, 1.36, -15.663], [-4.873, 3.921, -13.976], [-2.821, 10.934, -13.809], [-1.491, 7.185, -13.854], [0.352, 5.658, -13.772], [-6.161, 7.499, -13.751], [2.27, 4.174, -13.765], [0.922, 7.995, -13.698], [-0.207, 3.266, -13.732], [3.061, 6.572, -13.562], [-3.588, 8.485, -13.582], [-2.336, 4.794, -13.567], [-4.837, 5.913, -12.206], [-2.791, 6.716, -12.113], [-4.195, 10.353, -12.1], [-1.695, 2.711, -12.012], [1.097, 3.669, -11.503], [-0.466, 8.885, -11.472], [-6.037, 7.07, -10.325], [2.056, 7.224, -10.078], [-1.928, 6.751, -10.037], [-4.011, 11.504, -10.016], [0.207, 5.605, -9.939], [-4.099, 5.564, -9.912], [-5.957, 8.462, -8.097], [-2.066, 8.504, -8.076], [-1.967, 2.927, -7.976], [-4.019, 10.128, -8.048], [0.086, 4.395, -7.91], [-4.068, 4.343, -7.911], [-4.002, 5.714, -6.003], [-2.001, 7.021, -6.003], [4.002, 5.714, -6.003], [-6.003, 7.021, -6.003], [0.0, 5.714, -6.003], [2.001, 7.021, -6.003], [-4.002, 4.406, -4.002], [-2.001, 8.57, -4.002], [-4.002, 10.119, -4.002], [2.001, 2.857, -4.002], [0.0, 4.406, -4.002], [-2.001, 2.857, -4.002], [-4.002, 5.714, -2.001], [-2.001, 7.021, -2.001], [4.002, 5.714, -2.001], [-6.003, 7.021, -2.001], [0.0, 5.714, -2.001], [2.001, 7.021, -2.001], [-4.002, 4.406, 0.0], [-2.001, 8.57, 0.0], [-4.002, 10.119, 0.0], [2.001, 2.857, 0.0], [0.0, 4.406, 0.0], [-2.001, 2.857, 0.0], [-4.002, 5.714, 2.001], [-2.001, 7.021, 2.001], [4.002, 5.714, 2.001], [-6.003, 7.021, 2.001], [0.0, 5.714, 2.001], [2.001, 7.021, 2.001], [-4.002, 4.406, 4.002], [-2.001, 8.57, 4.002], [-4.002, 10.119, 4.002], [2.001, 2.857, 4.002], [0.0, 4.406, 4.002], [-2.001, 2.857, 4.002], [-4.002, 5.714, 6.003], [-2.001, 7.021, 6.003], [4.002, 5.714, 6.003], [-6.003, 7.021, 6.003], [0.0, 5.714, 6.003], [2.001, 7.021, 6.003], [-0.002, 4.341, 7.911], [-4.002, 10.121, 8.005], [-1.996, 8.618, 7.956], [-4.02, 4.466, 8.076], [-2.047, 2.892, 7.987], [-5.986, 8.552, 8.012], [0.01, 5.67, 9.828], [2.005, 6.945, 9.872], [-1.995, 6.988, 9.872], [-4.009, 11.379, 10.042], [-6.043, 7.058, 10.054], [-4.028, 5.749, 10.162], [0.021, 4.74, 12.008], [-1.456, 8.158, 11.975], [-6.104, 8.444, 12.154], [-2.301, 1.987, 12.211], [-4.138, 10.417, 12.259], [-2.093, 4.513, 12.501], [-4.217, 5.123, 12.533], [-2.182, 10.118, 13.396], [-0.353, 6.384, 13.625], [1.781, 5.044, 13.961], [-4.334, 9.126, 14.219], [-3.834, 3.237, 14.345], [-7.628, 6.151, 14.268], [-4.952, 6.605, 14.392], [-0.843, 3.988, 14.462], [-2.781, 5.537, 14.549], [-2.238, 7.852, 14.556], [-1.674, 1.707, 14.602], [1.227, 2.648, 14.601], [3.051, 5.5, 16.233], [-2.779, 9.96, 16.174], [0.633, 4.546, 16.321], [-2.294, 3.582, 16.402], [-3.426, 7.462, 16.585], [-1.408, 5.988, 16.437], [1.088, 6.954, 16.54], [-6.124, 6.582, 16.613], [-4.152, 5.096, 16.553], [-5.391, 8.863, 16.456], [-0.218, 2.172, 16.508], [-0.886, 8.423, 16.634], [-4.8, 6.99, 18.632], [1.856, 5.07, 18.471], [-3.524, 3.176, 18.615], [-2.781, 5.522, 18.583], [-4.083, 9.407, 18.425], [-1.521, 1.741, 18.675], [-7.52, 6.041, 18.551], [-0.817, 4.102, 18.476], [-2.17, 7.916, 18.676], [-0.179, 6.491, 18.65], [-5.56, 4.595, 18.51], [1.189, 2.69, 18.542], [-0.135, 2.244, 20.677], [-1.496, 6.044, 20.718], [-2.844, 9.85, 20.646], [-6.14, 6.519, 20.739], [0.529, 4.614, 20.538], [-0.844, 8.425, 20.76], [1.157, 7.006, 20.705], [-4.169, 5.075, 20.683], [-5.482, 8.91, 20.619], [-3.519, 7.444, 20.789], [3.171, 5.587, 20.615], [-2.133, 3.671, 20.636], [-3.497, 3.22, 22.774], [-4.852, 7.011, 22.857], [1.843, 5.136, 22.711], [-1.492, 1.815, 22.77], [-2.824, 5.601, 22.823], [-4.198, 9.406, 22.7], [-2.203, 7.964, 22.849], [-7.512, 6.06, 22.812], [-0.826, 4.183, 22.752], [1.177, 2.77, 22.781], [-0.185, 6.572, 22.791], [-5.533, 4.604, 22.783]]}}], "notes_on_the_results": {"notes": ["the search could add or remove atoms at the chemical potentials given, as if from a reservoir, and the interface energy includes what that gained; had the two crystals been their only source, with pure elements left over or the alloy's proportions shifted, the same cells would give 1.09 J/m², or less if those elements reacted in turn"]}, "run_times": ["structure search with the learned potential PET-MAD, 3 runs (117 to 162 atoms): 733 to 883 s each on 16 vCPUs (AMD EPYC).", "r²SCAN relaxation in our DFT code, 3 runs (117 to 162 atoms): 187 to 226 s each on 16 vCPUs (AMD EPYC, Intel Xeon).", "r²SCAN single point in our DFT code (117 atoms): 686 s on 16 vCPUs (AMD EPYC).", "r²SCAN single point in our DFT code (148 atoms): 406 s on 16 vCPUs (Intel Xeon).", "r²SCAN single point in our DFT code (162 atoms): 510 s on 60 vCPUs (Intel Xeon)."]}